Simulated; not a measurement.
{"formula": "Li4GeSiO6", "space_group": "C2", "property": "relaxed structure and formation energy", "method": {"name": "r²SCAN", "program": "dft", "known_error": "On oxides and halides in our tests, it missed measured formation enthalpies by 0.07 eV per atom and volumes by 1% on average. Its competing phases and elements may have used any of our builds. Put on one zero, their energies agreed within 0.13 meV per atom in nine of ten, but about one magnetic run in fifty ended in another state."}, "notes": ["A learned potential took the relaxation's first steps, and DFT finished it. No distortion of lower symmetry was looked for, except any that an order of spins or orbitals brings, so the crystal may be unstable against one.", "The hull is built from a list of measured and predicted phases of these elements, in the same method. Most of those were relaxed by a learned potential and then loosely by DFT, which in a few left the potential's cell as it was.", "A label such as Li1 counts that element's sites, in the structure's order.", "Our list of phases has no other structure of this formula, so none was compared.", "The gap in r²SCAN is typically 20 to 30% too narrow, by our tests."], "structure": {"cell": {"a": 4.838, "b": 8.37, "c": 4.983, "beta": 109.18}, "sites": [["Li", "2a", 0, 0, 0], ["Li", "2a", 0, 0.3201, 0], ["Li", "2a", 0, 0.6677, 0], ["Li", "2b", 0, 0.1609, 0.5], ["Ge", "2b", 0, 0.4939, 0.5], ["Si", "2b", 0, 0.8287, 0.5], ["O", "4c", 0.2089, 0.668, 0.7189], ["O", "4c", 0.2338, 0.8395, 0.2844], ["O", "4c", 0.2451, 0.9754, 0.7176]], "relaxed_in": "r²SCAN", "before_relaxation": {"source": "a calculated one from the Open Quantum Materials Database", "space_group": "C2", "cell": {"a": 4.861, "b": 8.41, "c": 4.991, "beta": 109.29}, "sites": [["Li", "2a", 0, 0, 0], ["Li", "2a", 0, 0.3185, 0], ["Li", "2a", 0, 0.6637, 0], ["Li", "2b", 0, 0.1602, 0.5], ["Ge", "2b", 0, 0.4931, 0.5], ["Si", "2b", 0, 0.8278, 0.5], ["O", "4c", 0.2111, 0.6674, 0.721], ["O", "4c", 0.2332, 0.838, 0.2829], ["O", "4c", 0.2448, 0.9753, 0.7201]]}}, "values": {"formation_energy_eV_per_atom": -2.391, "energy_above_hull_meV_per_atom": 43, "cohesive_energy_eV_per_atom": 5.05, "band_gap_eV": 6.06, "gap_is_direct": false, "least_direct_gap_eV": 6.31, "density_g_per_cm3": 3.91, "volume_Å3_per_atom": 7.94, "magnetic_order": "none", "dimensions_of_bonding": 3, "is_polar": true, "nearest_neighbours_Å": {"Si–O": 1.8, "Ge–O": 1.89, "Li–O": 1.98}, "neighbours": {"Li1, Li2 and Li3": "6 O at 1.98 to 2.22 Å [LiO₆ octahedron, uneven bonds, angles 77 to 104°]", "Li4": "6 O (2 at 2.03, 2 at 2.04 and 2 at 2.05 Å) [LiO₆ octahedron, angles 80 to 97°]", "Ge": "6 O (2 at 1.89 and 4 at 1.90 Å) [GeO₆ octahedron, angles 80 to 94°]", "Si": "6 O (4 at 1.80 and 2 at 1.82 Å) [SiO₆ octahedron, angles 84 to 94°]", "O1, O2 and O3": "1 Si at 1.80 to 1.82 Å, 1 Ge at 1.89 to 1.90 Å and 4 Li at 1.98 to 2.22 Å"}, "shortest_distances_of_other_pairs_Å": {"Li–Li": 2.68, "Li–Si": 2.78, "Ge–Si": 2.79, "Li–Ge": 2.79}, "lowest_mixture_of_other_formulas": [{"formula": "Li2SiO3", "space_group": "Cmc2_1", "share_of_atoms": 0.5, "formation_energy_eV_per_atom": -2.734, "structure_is_from": "the Materials Project"}, {"formula": "Li2GeO3", "space_group": "C2/c", "share_of_atoms": 0.5, "formation_energy_eV_per_atom": -2.133, "structure_is_by_analogy": true}], "energy_above_that_mixture_meV_per_atom": 43}, "notes_on_the_results": {"notes": ["Through their 6 O, Li1 to Li3 each share edges with 8 Li, 2 Ge and 2 Si, and corners with 2 Li (Li–O–Li 167 to 169°), 2 Ge and 2 Si. Through its 6 O, Li4 shares edges with 6 Li, 3 Ge and 3 Si, and corners with 6 Li (Li–O–Li 167 to 169°). Through its 6 O, Ge shares edges with 9 Li and 3 Si, and corners with 6 Li. Through its 6 O, Si shares edges with 9 Li and 3 Ge, and corners with 6 Li.", "The formation energy is relative to bcc Li, diamond Ge, diamond Si and O₂ molecules.", "The Li₂GeO₃ in the mixture lies 5 meV per atom below a measured form, which is in space group Cmc2_1 (COD 8103600).", "No moments survive from a start with parallel spins.", "The band gap is indirect, from the zone-boundary point k = (0, 1, 0) to Γ. The least direct gap lies at a point near k = (0.06, 0, −0.03). Here k is in the reciprocal axes of the conventional cell."]}, "run_times": {"relaxation_and_ground_state": ["The learned potential PET-MAD, first guess at the structure, which DFT may not use (12 atoms): 17 s on 4 vCPUs (AMD EPYC).", "r²SCAN single point, 2 runs (12 atoms): 13 s (96 k-points, spin-polarised) and 28 s (448 k-points) on 4 vCPUs (Intel Xeon).", "r²SCAN relaxation (12 atoms, 96 k-points, 5 steps): 15 s on 4 vCPUs (Intel Xeon).", "r²SCAN single point with band energies (12 atoms, 100 k-points, bands at 193 k-points): 9 s on 16 vCPUs (Intel Xeon).", "r²SCAN single point with band energies, 2 runs (12 atoms, 100 k-points): 10 s (bands at 21 k-points) and 11 s (bands at 22 k-points) on 4 vCPUs (Intel Xeon).", "Together these used 8.7 vCPU-minutes."]}}